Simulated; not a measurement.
{"formula": "SrAu5Ga", "space_group": "I-4m2", "property": "relaxed structure and formation energy", "method": {"name": "r²SCAN", "program": "dft", "known_error": "On alloys and other crystals with few anions or none in our tests, it missed measured formation enthalpies by 0.05 eV per atom and volumes by 1.5% on average. Its competing phases and elements may have used any of our builds. Put on one zero, their energies agreed within 0.13 meV per atom in nine of ten, but about one magnetic run in fifty ended in another state."}, "notes": ["A learned potential took the relaxation's first steps, and DFT finished it. No distortion of lower symmetry was looked for, except any that an order of spins or orbitals brings, so the crystal may be unstable against one.", "The values with spin–orbit coupling rest on a further run, with no atom moved. All the others leave it out.", "The hull is built from a list of measured and predicted phases of these elements, in the same method. Most of those were relaxed by a learned potential and then loosely by DFT, which in a few left the potential's cell as it was.", "In our tests the cohesive energies of 22 transition metals missed by 0.4 eV per atom on average, and a compound carries its elements' errors in proportion.", "The states at the Fermi level are averaged over about 0.1 eV.", "A label such as Au1 counts that element's sites, in the structure's order.", "The formation energy is relative to fcc Sr (ferromagnetic in r²SCAN, unlike the real metal; the moments lower that metal by about 8 meV per Sr atom), fcc Au and α-Ga.", "Our list of phases has no other structure of this formula, so none was compared."], "structure": {"cell": {"a": 7.218, "c": 5.325}, "sites": [["Sr", "2a", 0, 0, 0], ["Au", "2c", 0, 0.5, 0.25], ["Au", "8g", 0.3056, 0.3056, 0], ["Ga", "2d", 0, 0.5, 0.75]], "relaxed_in": "r²SCAN", "before_relaxation": {"source": "a guess, made by putting other elements into another crystal's structure, and relaxing or resizing it with learned potentials", "space_group": "I-4m2", "cell": {"a": 7.208, "c": 5.366}, "sites": [["Sr", "2a", 0, 0, 0], ["Au", "2c", 0, 0.5, 0.25], ["Au", "8g", 0.3045, 0.3045, 0], ["Ga", "2d", 0, 0.5, 0.75]]}}, "values": {"formation_energy_eV_per_atom": -0.44, "energy_above_hull_meV_per_atom": 27, "cohesive_energy_eV_per_atom": 3.55, "band_gap_eV": 0.0, "states_at_fermi_level_per_eV_per_atom": 0.31, "unenhanced_sommerfeld_coefficient_mJ_per_K2_per_mol_of_atoms": 0.74, "density_g_per_cm3": 13.68, "volume_Å3_per_atom": 19.81, "magnetic_order": "none", "formation_energy_with_spin_orbit_eV_per_atom": -0.44, "band_gap_with_spin_orbit_eV": 0.0, "states_at_fermi_level_with_spin_orbit_per_eV_per_atom": 0.3, "dimensions_of_bonding": 3, "is_polar": false, "nearest_neighbours_Å": {"Au–Ga": 2.66, "Au–Au": 2.81, "Sr–Au": 3.12}, "neighbours": {"Sr": "12 Au (4 at 3.12 and 8 at 3.32 Å)", "Au1": "2 Ga at 2.66 Å (180° apart) and 8 Au at 2.93 Å", "Au2": "6 Au (2 at 2.81, 2 at 2.89 and 2 at 2.93 Å), 2 Ga at 2.93 Å and 3 Sr (1 at 3.12 and 2 at 3.32 Å)", "Ga": "10 Au (2 at 2.66 and 8 at 2.93 Å)"}, "shortest_distances_of_other_pairs_Å": {"Sr–Ga": 3.85}, "lowest_mixture_of_other_formulas": [{"formula": "SrAu5", "space_group": "P6/mmm", "share_of_atoms": 0.612, "formation_energy_eV_per_atom": -0.482, "structure_is_from": "the Materials Project"}, {"formula": "Sr2Au6Ga3", "space_group": "R-3c", "share_of_atoms": 0.225, "formation_energy_eV_per_atom": -0.605, "structure_is_from": "the Materials Project"}, {"formula": "AuGa", "space_group": "Pnma", "share_of_atoms": 0.163, "formation_energy_eV_per_atom": -0.219, "structure_is_from": "the Materials Project"}], "energy_above_that_mixture_meV_per_atom": 27}, "notes_on_the_results": {"notes": ["The relaxed crystal is itself among the listed phases, one built by analogy with a form of SrAu₅In.", "No lower state came from starting with parallel spins."]}, "run_times": {"relaxation_and_ground_state": ["The learned potential PET-MAD, first guess at the structure, which DFT may not use (7 atoms): 14 s on 4 vCPUs (AMD EPYC).", "r²SCAN single point, 5 runs (7 atoms): from 8 s (256 k-points, light settings) to 15 s (256 k-points, spin-polarised, light settings) on 4 vCPUs (AMD EPYC), summing to 63 s.", "r²SCAN relaxation (7 atoms, 7×7×7 k-mesh, 6 steps): 23 s on 4 vCPUs (AMD EPYC).", "r²SCAN single point with band energies (7 atoms, 320 k-points, bands at 216 k-points): 13 s on 16 vCPUs (AMD EPYC).", "r²SCAN single point with density of states (7 atoms, 6×6×6 k-mesh, 12×12×12 k-mesh for the density of states): 30 s on 4 vCPUs (AMD EPYC).", "r²SCAN+SOC single point with density of states (7 atoms, 6×6×6 k-mesh, 12×12×12 k-mesh for the density of states): 30 s on 16 vCPUs (AMD EPYC).", "Together these used 20 vCPU-minutes."]}}